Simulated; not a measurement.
{"formula": "Zr4N3", "space_group": "C2/m", "property": "orbital make-up of the electronic states", "method": {"name": "r²SCAN, with Löwdin's projections of the states", "program": "our DFT code", "known_error": "In our tests on 61 crystals, our DFT code and VASP agreed within 0.05 eV on a centre and 1 point on a share nine times in ten, but another choice of orbitals often changes a share by 10 to 60% of itself, and typically moves a centre by 0.1 eV, or by 0.3 for an early metal's d and 0.7 for a metal's p."}, "notes": ["Our DFT code projects the states on free atoms' orbitals, made orthogonal by Löwdin's method, and our own script averages over energy, so counts and shares are approximate.", "A shell's centre is the mean energy of the middle 80% of its filled states, over all its element's atoms, and its marks are the means around their 10% and 90% points. Its count includes its share of the bonds, so a formally empty shell has one too.", "What a shell has below the lowest energy that is counted, as in the 2s bands of N, O and F, is left out, so its count can be short.", "Energies are from the Fermi level, and states are counted down to −12 eV. A shell may have gaps between its marks, so its centre is a mean and needn't be a level. Weight in a distant band can pull a mark far out, and the centre too.", "Densities of states are of both spins, and are converged to about 5%, except beside narrow peaks and in dips. Those at the Fermi level are averaged over about 0.1 eV, so beside a steep edge they take in its tail.", "The rest of the states lies in shells that aren't named, such as most elements' outer s, or in no orbital, as between the atoms. Most metals' empty p shells aren't projected on, so their neighbours' counts and shares take in part of that weight."], "caution": "The crystal's structure or ground state is in some doubt; see the notes after the results.", "structure": {"cell": {"a": 12.059, "b": 3.227, "c": 5.628, "beta": 117.57}, "sites": [["Zr", "4i", 0.1278, 0, 0.4529], ["Zr", "4i", 0.3722, 0, 0.0297], ["N", "2a", 0, 0, 0], ["N", "4i", 0.2598, 0, 0.258]], "relaxed_in": "r²SCAN", "starting_structure": "a calculated one from the Alexandria database"}, "values": {"filled_shells": {"Zr 4d": {"electrons_per_atom": 2.6, "centre_eV": -3.07, "lower_mark_eV": -6.0, "upper_mark_eV": -0.6}, "N 2p": {"electrons_per_atom": 4.1, "centre_eV": -5.0, "lower_mark_eV": -6.3, "upper_mark_eV": -3.5}}, "states_at_the_fermi_level_per_eV_per_atom": 0.35, "mean_states_per_eV_per_atom_in_ranges_from_the_fermi_level": {"−1.5 to 0 eV": 0.41, "−0.3 to 0 eV": 0.39, "0 to 0.3 eV": 0.36, "0 to 1.5 eV": 0.42}, "shares_at_the_fermi_level_percent": {"Zr 4d": 79, "N 2p": 12, "the rest": 9}, "states_at_the_fermi_level_per_eV_per_atom_of_its_element": {"Zr 4d": 0.49, "N 2p": 0.097}}, "ground_state": {"method": "r²SCAN", "program": "our DFT code", "energy_above_hull_meV_per_atom": 45, "magnetic_order": "none"}, "notes_on_the_results": {"notes": ["Within 1.5 eV of the Fermi level the density of states, per eV and atom and averaged over about 0.1 eV, is highest (0.74) at −1.40 eV. It stays above half of that from −2.03 to −0.83 eV, which reaches beyond those 1.5 eV. Within 1.5 eV of the Fermi level it is lowest (0.20) at −0.55 eV.", "The remaining notes are on the crystal's structure and ground state.", "Another structure of this formula, one from OQMD in space group C2/m too but with its atoms arranged differently, lies 43 meV per atom below the crystal."]}, "run_times": {"this_property": ["Our DFT code, r²SCAN single point with density of states (7 atoms, 1,008 k-points, 5,733-point k-mesh for the density of states): 28 s on 16 vCPUs (AMD EPYC)."]}}